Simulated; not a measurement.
{"formula": "LaZr2Sn", "space_group": "Cmcm", "property": "magnetic moments under pressure", "method": {"name": "r²SCAN, from cells of slightly less and more volume with the shape and atoms relaxed, at 0 K", "program": "dft", "known_error": "In our tests of r²SCAN on three strongly magnetic metals, the net moment's fall with pressure was within 12% of the measured one in two of them, but three times too small in YFe₂, and in 29 crystals whose d ln m/d ln V was 1 or more, another meta-GGA found no magnetic order in half, and typically differed by a factor of two in the rest."}, "notes": ["The values leave out spin–orbit coupling.", "The remaining notes are on the crystal's structure and ground state.", "r²SCAN can give a metal moments that are too large, or that the real one lacks, and can choose the wrong order."], "caution": "The crystal's structure or ground state is in some doubt; see the notes after the results.", "values": {"log_moment_slope_with_log_volume": -1.57, "hydrostatic_bulk_modulus_GPa": 66.1}, "structure": {"cell": {"a": 4.499, "b": 22.177, "c": 4.49}, "sites": [["La", "4c", 0, 0.1926, 0.25], ["Zr", "4c", 0, 0.5495, 0.25], ["Zr", "4c", 0, 0.9504, 0.25], ["Sn", "4c", 0, 0.3498, 0.25]], "relaxed_in": "r²SCAN", "starting_structure": "a guess, made by putting other elements into another crystal's structure, and relaxing or resizing it with learned potentials"}, "ground_state": {"method": "r²SCAN", "program": "dft", "energy_above_hull_meV_per_atom": 0, "magnetic_order": "ferromagnetic", "kind_of_order_is_decided_in_this_method": false}, "notes_on_the_results": {"notes": ["With 2% less and more volume (steps of 0.02 in ln V), and the shape and atoms relaxed, in the same magnetic order, the pressure changes by +1.37 and −1.27 GPa, which is a bulk modulus of 66.1 GPa. Each 1% of volume changes a by 0.34%, b by 0.28% and c by 0.37%.", "The integral of the spin density's size, which is 0.17 μB per atom, changes by +2.82% when squeezed and by −3.46% when stretched, so d ln m/d ln V is −1.57. The net moment changes by +0.039 and −0.039 μB per formula unit.", "The remaining notes are on the crystal's structure and ground state.", "The magnetic order is undecided, since the lowest states are too close to rank with confidence."]}, "run_times": {"this_property": ["r²SCAN relaxation in a fixed cell, 6 runs (8 atoms, 432 k-points, spin-polarised): from 29 s (2 steps) to 60 s (4 steps) on 16 vCPUs (AMD EPYC), summing to 4.4 min."]}}